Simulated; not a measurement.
{"formula": "EuNiGe3", "space_group": "I4mm", "property": "electric field gradients and quadrupole couplings", "method": {"name": "r²SCAN", "program": "our DFT code", "known_error": "In our tests on 74 crystals, none a known magnet or with a U, 83 quadrupole couplings lay typically 10% from the measured ones, but small ones can be far off, and in four salts with nearly degenerate d orbitals Fe's Mössbauer splittings were mostly 1.6 to 3 times too large."}, "notes": ["The gradients are for atoms at rest. Vzz is the tensor's principal value of largest size. A coupling is the size of eQVzz/h, for the isotope's tabulated quadrupole moment Q (Stone, IAEA, INDC(NDS)-0833, 2021). A site's number counts its element's sites in the structure's order.", "Spin–orbit coupling is left out, which can move the gradients at and beside Eu. In our tests it moved some heavy elements' by next to nothing, and Bi's in Bi₂Se₃ by over half.", "The gradient at Ni is less sure than the known error says. In our repeats of gradients over 0.3 × 10²¹ V/m² that passed our other checks, our DFT code's and VASP's sizes differed by over a quarter at 17 of 48 sites of Ni and 12 of 44 of Ir, against 4% of all others.", "We haven't compared a gradient at Eu with measurement, so the known error doesn't cover it.", "The gradients are those of the magnetic state, whose order, uneven filling of the orbitals or slight distortion can give a site a gradient or an asymmetry that the structure's symmetry forbids. Where it makes a site's atoms differ, the largest is given. An NQR line leaves out the hyperfine field of that order, which would split it.", "The remaining notes are on the crystal's structure and ground state.", "r²SCAN puts Eu's filled 4f levels too high, which narrows the gap of a compound of divalent Eu or closes it, and its volume can be 5% too small.", "r²SCAN can choose the wrong magnetic order in a metal."], "caution": "Some of these results are doubtful; see the notes after them.", "structure": {"cell": {"a": 4.327, "c": 9.813}, "sites": [["Eu", "2a", 0, 0, 0], ["Ni", "2a", 0, 0, 0.3434], ["Ge", "2a", 0, 0, 0.5801], ["Ge", "4b", 0, 0.5, 0.2453]], "relaxed_in": "r²SCAN", "starting_structure": "a calculated one from the Materials Project"}, "values": {"sites": {"Eu": {"Vzz_1e21_V_per_m2": 1.13, "asymmetry": 0.0, "Vzz_axis": "along c (towards a neighbouring Ni)", "isotope": "151Eu", "quadrupole_coupling_size_MHz": 24.6, "highest_NQR_line_MHz": 7.39}, "Ni": {"Vzz_1e21_V_per_m2": -1.69, "asymmetry": 0.0, "isotope": "61Ni", "quadrupole_coupling_size_MHz": 6.62, "highest_NQR_line_MHz": 3.31}, "Ge1": {"Vzz_1e21_V_per_m2": -6.36, "asymmetry": 0.0, "isotope": "73Ge", "quadrupole_coupling_size_MHz": 30.1, "highest_NQR_line_MHz": 5.02}, "Ge2": {"Vzz_1e21_V_per_m2": 13.3, "asymmetry": 0.05, "isotope": "73Ge", "quadrupole_coupling_size_MHz": 63.3, "highest_NQR_line_MHz": 10.5}}}, "ground_state": {"method": "r²SCAN", "program": "our DFT code", "energy_above_hull_meV_per_atom": 0, "magnetic_order": "antiferromagnetic", "kind_of_order_is_decided_in_this_method": false}, "notes_on_the_results": {"notes": ["At Ni, Ge1 and Ge2, a coarser mesh of k-points may change the gradient by up to a quarter, or by 0.04 × 10²¹ V/m² where it is small.", "The remaining notes are on the crystal's structure and ground state.", "Learned potentials relaxed some other structures of this formula and put them higher, and DFT didn't calculate them, so one may still be lower.", "The magnetic order is undecided, since the lowest states are too close to rank with confidence."]}, "run_times": {"this_property": ["Our DFT code, r²SCAN single point with electric field gradients, 2 runs (10 atoms, spin-polarised): 44 s (1,024 k-points) and 79 s (2,250 k-points) on 16 vCPUs (AMD EPYC)."]}}